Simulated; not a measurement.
{"formula": "KAg2VBr6", "space_group": "P1", "property": "relaxed structure and formation energy", "method": {"name": "r²SCAN+U+rVV10 (U = 1 eV on V)", "program": "dft", "known_error": "On oxides and halides with a U in our tests, it missed measured formation enthalpies by 0.03 eV per atom and volumes by 2% on average. Its competing phases and elements may have used any of our builds. Put on one zero, their energies agreed within 0.13 meV per atom in nine of ten, but about one magnetic run in fifty ended in another state."}, "notes": ["A learned potential took the relaxation's first steps, and DFT finished it. No distortion of lower symmetry was looked for, except any that an order of spins or orbitals brings, so the crystal may be unstable against one.", "The hull is built from a list of measured and predicted phases of these elements, in the same method. Most of those were relaxed by a learned potential and then loosely by DFT, which in a few left the potential's cell as it was.", "The energies of the metals with a U, and of O₂, F₂ and Cl₂, each have a shift that is fitted to measured formation enthalpies.", "A label such as Ag1 counts that element's sites, in the structure's order.", "The formation energy is relative to bcc K, fcc Ag, V's fitted energy and solid Br₂.", "Our list of phases has no other structure of this formula, so none was compared.", "In our tests on five chlorides and bromides, the gap in r²SCAN with a U was up to 1.5 eV too narrow.", "r²SCAN+U+rVV10 can choose the wrong magnetic order, or give one to a crystal that really has none.", "With a U, an order of the d orbitals can distort a crystal far more than it really does."], "caution": "Some of these results are doubtful; see the notes after them.", "structure": {"cell": {"a": 7.046, "b": 7.065, "c": 7.632, "alpha": 63.15, "beta": 63.25, "gamma": 60.63}, "sites": [["K", "1a", 0, 0, 0], ["Ag", "1a", 0.1804, 0.1747, 0.4574], ["Ag", "1a", 0.702, 0.7076, 0.8776], ["V", "1a", 0.5126, 0.5185, 0.4465], ["Br", "1a", 0.138, 0.7369, 0.6722], ["Br", "1a", 0.333, 0.5443, 0.2101], ["Br", "1a", 0.4479, 0.136, 0.6712], ["Br", "1a", 0.5465, 0.9034, 0.2094], ["Br", "1a", 0.7399, 0.4439, 0.6738], ["Br", "1a", 0.9003, 0.3426, 0.2096]], "relaxed_in": "r²SCAN+U+rVV10 (U = 1 eV on V)", "before_relaxation": {"source": "a calculated one from the Alexandria database", "space_group": "R3", "cell": {"a": 7.235, "c": 19.712}, "sites": [["K", "3a", 0, 0, 0], ["Ag", "3a", 0, 0, 0.1883], ["Ag", "3a", 0, 0, 0.7145], ["V", "3a", 0, 0, 0.5184], ["Br", "9b", 0.003, 0.2996, 0.4451], ["Br", "9b", 0.0801, 0.7142, 0.2637]]}}, "values": {"formation_energy_eV_per_atom": -0.943, "energy_above_hull_meV_per_atom": 51, "band_gap_eV": 0.52, "gap_is_direct": false, "least_direct_gap_eV": 0.65, "density_g_per_cm3": 4.62, "volume_Å3_per_atom": 28.24, "magnetic_order": "ferromagnetic", "kind_of_order_is_decided_in_this_method": false, "net_moment_μB_per_formula_unit": 2.0, "dimensions_of_bonding": 3, "is_polar": true, "nearest_neighbours_Å": {"V–Br": 2.53, "Ag–Br": 2.78, "K–Br": 3.12}, "neighbours": {"K": "6 Br at 3.12 to 3.30 Å [KBr₆ octahedron, angles 82 to 104°]", "Ag1": "6 Br at 2.81 to 2.90 Å [AgBr₆ octahedron, angles 75 to 98°]", "Ag2": "6 Br at 2.78 to 2.98 Å [AgBr₆ octahedron, angles 73 to 101°]", "V": "6 Br at 2.53 to 2.60 Å [VBr₆ octahedron, angles 86 to 96°]", "Br1, Br2, Br3, Br4, Br5 and Br6": "1 V at 2.53 to 2.60 Å, 2 Ag at 2.78 to 2.98 Å and 1 K at 3.12 to 3.30 Å"}, "shortest_distances_of_other_pairs_Å": {"K–Ag": 3.53, "Ag–V": 3.7}, "lowest_mixture_of_other_formulas": [{"formula": "K3V2Br9", "space_group": "P6_3/m", "share_of_atoms": 0.467, "formation_energy_eV_per_atom": -1.456, "structure_is_by_analogy": true}, {"formula": "AgBr", "space_group": "Fm-3m", "share_of_atoms": 0.4, "formation_energy_eV_per_atom": -0.436, "structure_is_from": "the Materials Project"}, {"formula": "VBr3", "space_group": "P-1", "share_of_atoms": 0.133, "formation_energy_eV_per_atom": -1.048, "structure_is_by_analogy": true}], "energy_above_that_mixture_meV_per_atom": 51}, "notes_on_the_results": {"notes": ["The crystal's relaxation began in space group R3 with 10 atoms in the primitive cell, and didn't keep that symmetry.", "Through its 6 Br, Ag1 shares edges with 3 V, and corners with 6 Ag (Ag–Br–Ag 120 to 149°). Through its 6 Br, Ag2 shares a face with 1 V, and corners with 6 Ag (Ag–Br–Ag 120 to 149°) and 3 V. Through its 6 Br, V shares a face with 1 Ag, edges with 3 Ag, and corners with 3 Ag. That count leaves out K.", "The magnetic order is undecided, since the lowest states are too close to rank with confidence. The spins lie 7.0 Å or more apart and hardly couple, so they would be paramagnetic at all but the lowest temperatures.", "The gap depends on the order: in r²SCAN+U+rVV10 and on the same k-points, another state, with opposed spins and no net moment, has a gap that is 0.09 eV wider.", "Occupations of the d shells' natural orbitals, out of 1 for each spin, with U = 1 eV on V: V, majority 0.99 × 2, 0.32, 0.29, 0.17 and minority 0.23, 0.22, 0.08, 0.06 × 2.", "The electrons with a U may settle in several states, and this is the lowest that a search found in this cell. The orbitals with a U have less symmetry than the starting structure, and the atoms were free to follow.", "The band gap is indirect, from the zone-boundary point k = (0.5, 0.5, 0) to the zone-boundary point k = (0.5, 0, 0). Both edges of the gap belong to the majority spin. The least direct gap within one spin lies at the zone-boundary point k = (0.5, 0, 0.5). Here k is in the reciprocal axes of the conventional cell."]}, "run_times": {"relaxation_and_ground_state": ["The learned potential PET-OMat, first guess at the structure, which DFT may not use (10 atoms): 8 s on 4 vCPUs (Intel Xeon).", "r²SCAN+U+rVV10 single point (10 atoms, 50 k-points, spin-polarised): 2.1 min on 4 vCPUs (Intel Xeon).", "r²SCAN+U+rVV10 search for the lowest filling of the orbitals, 3 runs (10 atoms, spin-polarised, light settings): from 40 s to 5.6 min (both of those: 12 k-points) on 4 vCPUs (Intel Xeon), summing to 9.0 min.", "r²SCAN+U+rVV10 single point, 6 runs (10 atoms): from 23 s (3×3×3 k-mesh, spin-polarised, light settings) to 68 s (50 k-points, spin-polarised) on 4 vCPUs (Intel Xeon), summing to 4.3 min.", "r²SCAN+U+rVV10 single point, 15 runs (spin-polarised): from 8 s (10 atoms, 48 k-points, light settings) to 2.0 min (20 atoms, 72 k-points) on 16 vCPUs, summing to 8.4 min.", "r²SCAN+U+rVV10 relaxation, 5 runs (10 atoms, spin-polarised): from 49 s (4×4×4 k-mesh, 6 steps) to 1.9 min (4×4×4 k-mesh, 9 steps) on 16 vCPUs, summing to 6.8 min.", "r²SCAN+U+rVV10 single point with band energies, 3 runs (10 atoms, 144 k-points, spin-polarised): from 36 s (bands at 15 k-points) to 74 s (bands at 260 k-points) on 16 vCPUs (Intel Xeon), summing to 2.6 min.", "Together these used 5.8 vCPU-hours."]}}